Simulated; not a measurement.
{"material": "amorphous B₁O₀.₉₁N₀.₃₉ on 4H-SiC", "family": "amorphous insulators on GaN and silicon carbide", "design": {"channel": "4H-SiC", "host": "B", "guest": null, "share": 0.4, "nitrogen": 0.3}, "what": "one periodic stack of amorphous B₁O₀.₉₁N₀.₃₉ and 4H-SiC(0001), with two interfaces", "formula": "B58C120H24N26O60Si120", "method": "Quenched from the melt with the learned potential PET-MAD, and partly relaxed in r²SCAN with the channel's inner planes held. The barriers use this stack's line-up, HSE06 edges for the channel, and dielectric-dependent PBE0 edges for the vibrating glass. The channel is two mirrored halves, whose backs are capped with hydrogen and face each other across a gap.", "check_against_measurements": {"summary": "Barriers for holes were compared with 18 photoemission values from three groups, mostly of simple oxides on GaN. A change of insulator within one group's values was 0.63 eV off, against 1.03 eV for predicting no change, but among the metal oxides alone it was hardly better than predicting no change. Barriers for electrons failed the same check (1.6 eV off, no better than no change), and oxynitrides, the interface's own dipole and the other properties are unchecked.", "properties": {"barrier for holes": {"bar": "missed, with an error in a change of 0.63 eV, where 0.5 was allowed and predicting no change gives 1.03", "least_change_taken_as_resolved": "0.65 eV"}}, "failed": {"barrier for electrons": "an error in a change of 1.63 eV, against a bar of 0.50 and 1.60 for predicting no change"}}, "known_limit": "Against 12 measured cases on GaN and SiC, ten of this method's conduction edges were within about 0.8 eV, as often high as low. MgO's was about 3 eV too low, and that of an oxide of Al and Ti 1.5 eV too high. So a change in the barrier for electrons between insulators was no better than predicting none.", "caveats": ["By our own rule, a cell is partly crystallised if its cations' strongest Bragg peak is over half a perfect crystal's. Glassy ones have 0.15 to 0.4 of it, and some lie between.", "The hybrid's gaps of these glasses can miss those of real films by about 2 eV either way. Silica's is 9.9 eV against a measured 8.9 (Afanas'ev and Stesmans, 2000), and MgO's barriers on GaN are 2.3 eV for holes and 0.1 for electrons, against a measured 1.2 and 2.8 (Supardan and colleagues, 2019)."], "quench_ps": 13.8, "partly_crystallised": false, "strongest_bragg_peak_of_the_cations": 0.173, "barriers_ev": {"electrons": 3.123, "holes": 1.851}, "r2scan_gap_at_one_k_point_ev": 2.666, "largest_force_left_ev_angstrom": 0.099, "structure_from_learned_potential": {"lattice_angstrom": [[9.228, 5.328, 0.0], [-9.228, 5.328, 0.0], [0.0, 0.0, 46.477]], "sites_fractional": [["Si", 0.9976, 0.4957, 0.5897], ["Si", 0.1695, 0.8295, 0.5891], ["Si", 0.0068, 0.0071, 0.5888], ["Si", 0.1727, 0.3385, 0.5876], ["Si", 0.3314, 0.6701, 0.5878], ["Si", 0.3289, 0.1641, 0.589], ["Si", 0.4949, 0.5011, 0.5884], ["Si", 0.6661, 0.8342, 0.5888], ["Si", 0.5097, 0.0068, 0.5888], ["Si", 0.6604, 0.3326, 0.592], ["Si", 0.8306, 0.6772, 0.5924], ["Si", 0.8341, 0.1739, 0.5893], ["C", 0.162, 0.6627, 0.5751], ["C", 0.3356, 0.9997, 0.5767], ["C", 0.1687, 0.1704, 0.5745], ["C", 0.3341, 0.5057, 0.5745], ["C", 0.501, 0.8358, 0.5759], ["C", 0.4968, 0.3334, 0.577], ["C", 0.6646, 0.6666, 0.5761], ["C", 0.8353, 0.0034, 0.5771], ["C", 0.6692, 0.1743, 0.5747], ["C", 0.8305, 0.5043, 0.5797], ["C", 0.0021, 0.8354, 0.5774], ["C", 0.0029, 0.3341, 0.5756], ["Si", 0.1653, 0.6655, 0.5349], ["Si", 0.3339, 0.0001, 0.5356], ["Si", 0.1668, 0.1672, 0.5347], ["Si", 0.3334, 0.5012, 0.5346], ["Si", 0.5004, 0.8339, 0.5352], ["Si", 0.4997, 0.3329, 0.5358], ["Si", 0.6665, 0.6663, 0.5355], ["Si", 0.8338, 0.0009, 0.5358], ["Si", 0.6671, 0.1684, 0.5351], ["Si", 0.8324, 0.501, 0.5368], ["Si", 0.0, 0.833, 0.5359], ["Si", 0.0003, 0.3332, 0.5352], ["C", 0.1667, 0.5, 0.522], ["C", 0.3333, 0.8333, 0.522], ["C", 0.1667, 1.0, 0.522], ["C", 0.3333, 0.3333, 0.522], ["C", 0.5, 0.6667, 0.522], ["C", 0.5, 0.1667, 0.522], ["C", 0.6667, 0.5, 0.522], ["C", 0.8333, 0.8333, 0.522], ["C", 0.6667, 1.0, 0.522], ["C", 0.8333, 0.3333, 0.522], ["C", 0.0, 0.6667, 0.522], ["C", 0.0, 0.1667, 0.522], ["Si", 0.1667, 0.5, 0.4813], ["Si", 0.3333, 0.8333, 0.4813], ["Si", 0.1667, 1.0, 0.4813], ["Si", 0.3333, 0.3333, 0.4813], ["Si", 0.5, 0.6667, 0.4813], ["Si", 0.5, 0.1667, 0.4813], ["Si", 0.6667, 0.5, 0.4813], ["Si", 0.8333, 0.8333, 0.4813], ["Si", 0.6667, 1.0, 0.4813], ["Si", 0.8333, 0.3333, 0.4813], ["Si", 0.0, 0.6667, 0.4813], ["Si", 0.0, 0.1667, 0.4813], ["C", 0.1667, 0.6667, 0.4677], ["C", 0.3333, 0.0, 0.4677], ["C", 0.1667, 0.1667, 0.4677], ["C", 0.3333, 0.5, 0.4677], ["C", 0.5, 0.8333, 0.4677], ["C", 0.5, 0.3333, 0.4677], ["C", 0.6667, 0.6667, 0.4677], ["C", 0.8333, 0.0, 0.4677], ["C", 0.6667, 0.1667, 0.4677], ["C", 0.8333, 0.5, 0.4677], ["C", 0.0, 0.8333, 0.4677], ["C", 0.0, 0.3333, 0.4677], ["Si", 0.1667, 0.6667, 0.4271], ["Si", 0.3333, 0.0, 0.4271], ["Si", 0.1667, 0.1667, 0.4271], ["Si", 0.3333, 0.5, 0.4271], ["Si", 0.5, 0.8333, 0.4271], ["Si", 0.5, 0.3333, 0.4271], ["Si", 0.6667, 0.6667, 0.4271], ["Si", 0.8333, 0.0, 0.4271], ["Si", 0.6667, 0.1667, 0.4271], ["Si", 0.8333, 0.5, 0.4271], ["Si", 0.0, 0.8333, 0.4271], ["Si", 0.0, 0.3333, 0.4271], ["C", 1.0, 0.5, 0.4137], ["C", 0.1667, 0.8333, 0.4137], ["C", 0.0, 0.0, 0.4137], ["C", 0.1667, 0.3333, 0.4137], ["C", 0.3333, 0.6667, 0.4137], ["C", 0.3333, 0.1667, 0.4137], ["C", 0.5, 0.5, 0.4137], ["C", 0.6667, 0.8333, 0.4137], ["C", 0.5, 1.0, 0.4137], ["C", 0.6667, 0.3333, 0.4137], ["C", 0.8333, 0.6667, 0.4137], ["C", 0.8333, 0.1667, 0.4137], ["Si", 1.0, 0.5, 0.3729], ["Si", 0.1667, 0.8333, 0.3729], ["Si", 0.0, 0.0, 0.3729], ["Si", 0.1667, 0.3333, 0.3729], ["Si", 0.3333, 0.6667, 0.3729], ["Si", 0.3333, 0.1667, 0.3729], ["Si", 0.5, 0.5, 0.3729], ["Si", 0.6667, 0.8333, 0.3729], ["Si", 0.5, 1.0, 0.3729], ["Si", 0.6667, 0.3333, 0.3729], ["Si", 0.8333, 0.6667, 0.3729], ["Si", 0.8333, 0.1667, 0.3729], ["C", 0.1667, 0.6667, 0.3594], ["C", 0.3333, 0.0, 0.3594], ["C", 0.1667, 0.1667, 0.3594], ["C", 0.3333, 0.5, 0.3594], ["C", 0.5, 0.8333, 0.3594], ["C", 0.5, 0.3333, 0.3594], ["C", 0.6667, 0.6667, 0.3594], ["C", 0.8333, 0.0, 0.3594], ["C", 0.6667, 0.1667, 0.3594], ["C", 0.8333, 0.5, 0.3594], ["C", 0.0, 0.8333, 0.3594], ["C", 0.0, 0.3333, 0.3594], ["H", 0.1667, 0.6667, 0.3363], ["H", 0.3333, 0.0, 0.3363], ["H", 0.1667, 0.1667, 0.3363], ["H", 0.3333, 0.5, 0.3363], ["H", 0.5, 0.8333, 0.3363], ["H", 0.5, 0.3333, 0.3363], ["H", 0.6667, 0.6667, 0.3363], ["H", 0.8333, 0.0, 0.3363], ["H", 0.6667, 0.1667, 0.3363], ["H", 0.8333, 0.5, 0.3363], ["H", 0.0, 0.8333, 0.3363], ["H", 0.0, 0.3333, 0.3363], ["Si", 0.9991, 0.5029, 0.9993], ["Si", 0.1683, 0.8369, 0.9999], ["Si", 0.9809, 0.9892, 0.9998], ["Si", 0.1734, 0.3236, 0.9954], ["Si", 0.3335, 0.6669, 0.0002], ["Si", 0.3298, 0.1604, 0.0048], ["Si", 0.5048, 0.4989, 0.0006], ["Si", 0.6624, 0.8336, 0.0021], ["Si", 0.4931, 0.9902, 0.0013], ["Si", 0.6595, 0.3338, 0.0028], ["Si", 0.8408, 0.6688, 0.9996], ["Si", 0.8199, 0.1742, 0.9966], ["C", 0.166, 0.6676, 0.0127], ["C", 0.332, 0.9953, 0.0153], ["C", 0.1574, 0.1581, 0.013], ["C", 0.3328, 0.4964, 0.0108], ["C", 0.4967, 0.8284, 0.0154], ["C", 0.4952, 0.3329, 0.016], ["C", 0.6711, 0.6683, 0.0128], ["C", 0.8259, 0.0068, 0.0129], ["C", 0.658, 0.1646, 0.0137], ["C", 0.8323, 0.4997, 0.014], ["C", 0.0011, 0.8349, 0.0138], ["C", 0.002, 0.3325, 0.0086], ["Si", 0.1663, 0.667, 0.0539], ["Si", 0.333, 0.9986, 0.0552], ["Si", 0.1638, 0.1652, 0.054], ["Si", 0.3326, 0.4987, 0.0533], ["Si", 0.4995, 0.8325, 0.0551], ["Si", 0.4996, 0.3338, 0.0555], ["Si", 0.6679, 0.6669, 0.0541], ["Si", 0.8324, 0.0026, 0.0538], ["Si", 0.6655, 0.1658, 0.0543], ["Si", 0.8336, 0.5006, 0.0544], ["Si", 0.0005, 0.8338, 0.0543], ["Si", 0.0008, 0.3326, 0.0525], ["C", 0.1667, 0.5, 0.0676], ["C", 0.3333, 0.8333, 0.0676], ["C", 0.1667, 1.0, 0.0676], ["C", 0.3333, 0.3333, 0.0676], ["C", 0.5, 0.6667, 0.0676], ["C", 0.5, 0.1667, 0.0676], ["C", 0.6667, 0.5, 0.0676], ["C", 0.8333, 0.8333, 0.0676], ["C", 0.6667, 1.0, 0.0676], ["C", 0.8333, 0.3333, 0.0676], ["C", 0.0, 0.6667, 0.0676], ["C", 0.0, 0.1667, 0.0676], ["Si", 0.1667, 0.5, 0.1083], ["Si", 0.3333, 0.8333, 0.1083], ["Si", 0.1667, 1.0, 0.1083], ["Si", 0.3333, 0.3333, 0.1083], ["Si", 0.5, 0.6667, 0.1083], ["Si", 0.5, 0.1667, 0.1083], ["Si", 0.6667, 0.5, 0.1083], ["Si", 0.8333, 0.8333, 0.1083], ["Si", 0.6667, 1.0, 0.1083], ["Si", 0.8333, 0.3333, 0.1083], ["Si", 0.0, 0.6667, 0.1083], ["Si", 0.0, 0.1667, 0.1083], ["C", 0.1667, 0.6667, 0.1219], ["C", 0.3333, 0.0, 0.1219], ["C", 0.1667, 0.1667, 0.1219], ["C", 0.3333, 0.5, 0.1219], ["C", 0.5, 0.8333, 0.1219], ["C", 0.5, 0.3333, 0.1219], ["C", 0.6667, 0.6667, 0.1219], ["C", 0.8333, 0.0, 0.1219], ["C", 0.6667, 0.1667, 0.1219], ["C", 0.8333, 0.5, 0.1219], ["C", 0.0, 0.8333, 0.1219], ["C", 0.0, 0.3333, 0.1219], ["Si", 0.1667, 0.6667, 0.1625], ["Si", 0.3333, 0.0, 0.1625], ["Si", 0.1667, 0.1667, 0.1625], ["Si", 0.3333, 0.5, 0.1625], ["Si", 0.5, 0.8333, 0.1625], ["Si", 0.5, 0.3333, 0.1625], ["Si", 0.6667, 0.6667, 0.1625], ["Si", 0.8333, 0.0, 0.1625], ["Si", 0.6667, 0.1667, 0.1625], ["Si", 0.8333, 0.5, 0.1625], ["Si", 0.0, 0.8333, 0.1625], ["Si", 0.0, 0.3333, 0.1625], ["C", 1.0, 0.5, 0.176], ["C", 0.1667, 0.8333, 0.176], ["C", 0.0, 0.0, 0.176], ["C", 0.1667, 0.3333, 0.176], ["C", 0.3333, 0.6667, 0.176], ["C", 0.3333, 0.1667, 0.176], ["C", 0.5, 0.5, 0.176], ["C", 0.6667, 0.8333, 0.176], ["C", 0.5, 1.0, 0.176], ["C", 0.6667, 0.3333, 0.176], ["C", 0.8333, 0.6667, 0.176], ["C", 0.8333, 0.1667, 0.176], ["Si", 1.0, 0.5, 0.2167], ["Si", 0.1667, 0.8333, 0.2167], ["Si", 0.0, 0.0, 0.2167], ["Si", 0.1667, 0.3333, 0.2167], ["Si", 0.3333, 0.6667, 0.2167], ["Si", 0.3333, 0.1667, 0.2167], ["Si", 0.5, 0.5, 0.2167], ["Si", 0.6667, 0.8333, 0.2167], ["Si", 0.5, 1.0, 0.2167], ["Si", 0.6667, 0.3333, 0.2167], ["Si", 0.8333, 0.6667, 0.2167], ["Si", 0.8333, 0.1667, 0.2167], ["C", 0.1667, 0.6667, 0.2303], ["C", 0.3333, 0.0, 0.2303], ["C", 0.1667, 0.1667, 0.2303], ["C", 0.3333, 0.5, 0.2303], ["C", 0.5, 0.8333, 0.2303], ["C", 0.5, 0.3333, 0.2303], ["C", 0.6667, 0.6667, 0.2303], ["C", 0.8333, 0.0, 0.2303], ["C", 0.6667, 0.1667, 0.2303], ["C", 0.8333, 0.5, 0.2303], ["C", 0.0, 0.8333, 0.2303], ["C", 0.0, 0.3333, 0.2303], ["H", 0.1667, 0.6667, 0.2533], ["H", 0.3333, 0.0, 0.2533], ["H", 0.1667, 0.1667, 0.2533], ["H", 0.3333, 0.5, 0.2533], ["H", 0.5, 0.8333, 0.2533], ["H", 0.5, 0.3333, 0.2533], ["H", 0.6667, 0.6667, 0.2533], ["H", 0.8333, 0.0, 0.2533], ["H", 0.6667, 0.1667, 0.2533], ["H", 0.8333, 0.5, 0.2533], ["H", 0.0, 0.8333, 0.2533], ["H", 0.0, 0.3333, 0.2533], ["O", 0.3603, 0.2253, 0.8492], ["O", 0.1907, 0.2585, 0.7499], ["N", 0.9214, 0.8356, 0.754], ["O", 0.1855, 0.853, 0.9643], ["O", 0.9826, 0.3467, 0.6671], ["B", 0.6037, 0.434, 0.9515], ["O", 0.201, 0.351, 0.6229], ["O", 0.6402, 0.4726, 0.9237], ["O", 0.4425, 0.6022, 0.8821], ["O", 0.163, 0.0342, 0.6657], ["O", 0.5522, 0.0265, 0.6229], ["B", 0.3956, 0.5157, 0.6865], ["B", 0.2608, 0.27, 0.8489], ["N", 0.6461, 0.3391, 0.9659], ["O", 0.8012, 0.8624, 0.6664], ["B", 0.2684, 0.0184, 0.7819], ["O", 0.4415, 0.6872, 0.8402], ["B", 0.8584, 0.2135, 0.9352], ["B", 0.7247, 0.828, 0.8983], ["B", 0.7707, 0.2694, 0.7819], ["N", 0.5842, 0.1823, 0.9231], ["O", 0.6492, 0.1943, 0.7976], ["O", 0.3625, 0.9053, 0.8761], ["N", 0.7507, 0.6469, 0.7924], ["O", 0.6131, 0.1435, 0.7137], ["B", 0.0015, 0.0397, 0.8553], ["B", 0.4284, 0.1433, 0.9231], ["B", 0.8749, 0.3285, 0.846], ["B", 0.7147, 0.6034, 0.8207], ["B", 0.1864, 0.9145, 0.9378], ["O", 0.4658, 0.4903, 0.6235], ["O", 0.8056, 0.192, 0.9079], ["B", 0.6699, 0.161, 0.6331], ["B", 0.2235, 0.5533, 0.7615], ["N", 0.4794, 0.0921, 0.837], ["O", 0.1859, 0.8103, 0.624], ["B", 0.204, 0.146, 0.7394], ["O", 0.6615, 0.4592, 0.8275], ["O", 0.6539, 0.8391, 0.9665], ["B", 0.304, 0.7035, 0.6883], ["B", 0.744, 0.6424, 0.8728], ["B", 0.6624, 0.2318, 0.9505], ["N", 0.3655, 0.5826, 0.7531], ["N", 0.8318, 0.2129, 0.7613], ["O", 0.5287, 0.4895, 0.9656], ["O", 0.0927, 0.1376, 0.9152], ["N", 0.6627, 0.8489, 0.8716], ["O", 0.235, 0.7262, 0.6662], ["B", 0.0022, 0.2537, 0.6843], ["O", 0.0362, 0.0196, 0.6239], ["B", 0.7673, 0.8009, 0.6394], ["O", 0.8758, 0.9669, 0.8397], ["B", 0.4809, 0.7314, 0.7572], ["B", 0.2239, 0.0493, 0.6914], ["B", 0.6126, 0.2886, 0.6584], ["N", 0.2734, 0.4118, 0.8469], ["N", 0.572, 0.3272, 0.6848], ["B", 0.5213, 0.7292, 0.8661], ["O", 0.3193, 0.6793, 0.623], ["O", 0.6746, 0.8296, 0.6239], ["B", 0.6233, 0.195, 0.8262], ["O", 0.3838, 0.2465, 0.926], ["B", 0.5799, 0.2508, 0.7107], ["B", 0.1664, 0.0668, 0.6376], ["B", 0.7579, 0.4987, 0.9081], ["O", 0.9886, 0.5207, 0.9643], ["O", 0.2899, 0.7574, 0.7143], ["B", 0.9518, 0.3637, 0.764], ["B", 0.3625, 0.9016, 0.906], ["B", 0.1134, 0.3237, 0.8457], ["N", 0.0516, 0.8891, 0.9265], ["B", 0.1022, 0.2294, 0.9371], ["O", 0.3067, 0.118, 0.8035], ["O", 0.2992, 0.1448, 0.6242], ["O", 0.7598, 0.721, 0.8977], ["B", 0.3326, 0.4211, 0.6368], ["B", 0.5248, 0.3942, 0.7077], ["B", 0.8107, 0.9888, 0.6765], ["B", 0.0571, 0.002, 0.9064], ["N", 0.106, 0.1822, 0.8478], ["N", 0.0054, 0.3577, 0.8446], ["B", 0.919, 0.5763, 0.9491], ["N", 0.095, 0.4202, 0.7544], ["O", 0.9988, 0.47, 0.6249], ["B", 0.4758, 0.5853, 0.7342], ["B", 0.8704, 0.937, 0.7544], ["O", 0.9073, 0.0525, 0.736], ["B", 0.3143, 0.2379, 0.9515], ["N", 0.7383, 0.6984, 0.845], ["O", 0.0007, 0.2678, 0.9401], ["O", 0.3842, 0.6372, 0.6875], ["N", 0.8828, 0.6826, 0.9618], ["B", 0.7115, 0.4239, 0.8516], ["B", 0.9365, 0.3378, 0.6391], ["B", 0.8326, 0.0838, 0.7577], ["B", 0.0731, 0.8833, 0.7463], ["O", 0.2967, 0.9079, 0.7847], ["B", 0.6523, 0.0966, 0.6895], ["O", 0.8195, 0.7151, 0.6273], ["B", 0.4786, 0.0229, 0.8637], ["O", 0.8787, 0.4158, 0.7813], ["O", 0.0882, 0.313, 0.708], ["B", 0.2464, 0.7368, 0.6372], ["N", 0.4738, 0.4945, 0.71], ["N", 0.7685, 0.1882, 0.9601], ["N", 0.7358, 0.3019, 0.8458], ["O", 0.4012, 0.8193, 0.9217], ["N", 0.6409, 0.2957, 0.6286], ["O", 0.02, 0.9651, 0.8782], ["O", 0.59, 0.7254, 0.7412], ["O", 0.3476, 0.6926, 0.9651], ["B", 0.9466, 0.8282, 0.95], ["B", 0.7596, 0.8431, 0.8495], ["B", 0.2266, 0.8419, 0.7143], ["O", 0.8859, 0.531, 0.921], ["O", 0.2858, 0.9671, 0.6991], ["O", 0.9428, 0.1104, 0.6777], ["O", 0.6491, 0.1699, 0.665], ["N", 0.3187, 0.9945, 0.9205], ["N", 0.825, 0.2012, 0.6258], ["O", 0.6072, 0.0745, 0.8779], ["B", 0.6619, 0.1452, 0.9028], ["O", 0.5417, 0.3192, 0.7313], ["B", 0.41, 0.8243, 0.9517], ["O", 0.2192, 0.1446, 0.7103], ["B", 0.3723, 0.5544, 0.8553], ["N", 0.9168, 0.9348, 0.9643], ["B", 0.3753, 0.1382, 0.8294], ["B", 0.7777, 0.8981, 0.9511], ["O", 0.7632, 0.9143, 0.922], ["O", 0.4737, 0.9546, 0.9664], ["B", 0.3255, 0.8021, 0.777], ["O", 0.6909, 0.9943, 0.6878], ["N", 0.7467, 0.5104, 0.8768], ["O", 0.3381, 0.1537, 0.9702], ["O", 0.3315, 0.4133, 0.6659], ["B", 0.8339, 0.7282, 0.7732], ["O", 0.2143, 0.662, 0.7758], ["N", 0.1887, 0.0248, 0.7568], ["O", 0.7865, 0.9597, 0.7747], ["N", 0.2143, 0.2896, 0.9585], ["O", 0.4664, 0.8383, 0.7695], ["B", 0.1236, 0.3231, 0.7362], ["O", 0.1018, 0.7945, 0.7304]]}, "structure_after_r2scan": {"lattice_angstrom": [[9.228, 5.328, 0.0], [-9.228, 5.328, 0.0], [0.0, 0.0, 46.477]], "sites_fractional": [["Si", 0.9982, 0.4941, 0.5901], ["Si", 0.1697, 0.8277, 0.5893], ["Si", 0.0068, 0.0052, 0.589], ["Si", 0.1727, 0.3368, 0.5876], ["Si", 0.3318, 0.6689, 0.5879], ["Si", 0.3285, 0.1624, 0.5893], ["Si", 0.4946, 0.4996, 0.5887], ["Si", 0.6664, 0.833, 0.5891], ["Si", 0.5101, 0.0051, 0.589], ["Si", 0.6606, 0.331, 0.5922], ["Si", 0.8307, 0.6755, 0.5925], ["Si", 0.8348, 0.172, 0.5894], ["C", 0.1622, 0.6613, 0.5751], ["C", 0.336, 0.9986, 0.5769], ["C", 0.1684, 0.1689, 0.5746], ["C", 0.3341, 0.5046, 0.5746], ["C", 0.5013, 0.8345, 0.576], ["C", 0.4968, 0.3321, 0.5772], ["C", 0.6644, 0.6652, 0.5762], ["C", 0.8355, 0.0019, 0.5772], ["C", 0.6694, 0.1726, 0.5748], ["C", 0.8311, 0.5031, 0.58], ["C", 0.0024, 0.8339, 0.5774], ["C", 0.0032, 0.3329, 0.5755], ["Si", 0.1652, 0.665, 0.5351], ["Si", 0.3341, 0.9998, 0.5358], ["Si", 0.1668, 0.167, 0.5348], ["Si", 0.3334, 0.5011, 0.5347], ["Si", 0.5004, 0.8335, 0.5354], ["Si", 0.4996, 0.3326, 0.5359], ["Si", 0.6662, 0.6659, 0.5356], ["Si", 0.8339, 0.0007, 0.5359], ["Si", 0.6671, 0.1681, 0.5352], ["Si", 0.8326, 0.5007, 0.5369], ["Si", 0.0002, 0.8327, 0.536], ["Si", 0.0005, 0.333, 0.5352], ["C", 0.1667, 0.5, 0.522], ["C", 0.3333, 0.8333, 0.522], ["C", 0.1667, 1.0, 0.522], ["C", 0.3333, 0.3333, 0.522], ["C", 0.5, 0.6667, 0.522], ["C", 0.5, 0.1667, 0.522], ["C", 0.6667, 0.5, 0.522], ["C", 0.8333, 0.8333, 0.522], ["C", 0.6667, 1.0, 0.522], ["C", 0.8333, 0.3333, 0.522], ["C", 0.0, 0.6667, 0.522], ["C", 0.0, 0.1667, 0.522], ["Si", 0.1667, 0.5, 0.4813], ["Si", 0.3333, 0.8333, 0.4813], ["Si", 0.1667, 1.0, 0.4813], ["Si", 0.3333, 0.3333, 0.4813], ["Si", 0.5, 0.6667, 0.4813], ["Si", 0.5, 0.1667, 0.4813], ["Si", 0.6667, 0.5, 0.4813], ["Si", 0.8333, 0.8333, 0.4813], ["Si", 0.6667, 1.0, 0.4813], ["Si", 0.8333, 0.3333, 0.4813], ["Si", 0.0, 0.6667, 0.4813], ["Si", 0.0, 0.1667, 0.4813], ["C", 0.1667, 0.6667, 0.4677], ["C", 0.3333, 0.0, 0.4677], ["C", 0.1667, 0.1667, 0.4677], ["C", 0.3333, 0.5, 0.4677], ["C", 0.5, 0.8333, 0.4677], ["C", 0.5, 0.3333, 0.4677], ["C", 0.6667, 0.6667, 0.4677], ["C", 0.8333, 0.0, 0.4677], ["C", 0.6667, 0.1667, 0.4677], ["C", 0.8333, 0.5, 0.4677], ["C", 0.0, 0.8333, 0.4677], ["C", 0.0, 0.3333, 0.4677], ["Si", 0.1667, 0.6667, 0.4271], ["Si", 0.3333, 0.0, 0.4271], ["Si", 0.1667, 0.1667, 0.4271], ["Si", 0.3333, 0.5, 0.4271], ["Si", 0.5, 0.8333, 0.4271], ["Si", 0.5, 0.3333, 0.4271], ["Si", 0.6667, 0.6667, 0.4271], ["Si", 0.8333, 0.0, 0.4271], ["Si", 0.6667, 0.1667, 0.4271], ["Si", 0.8333, 0.5, 0.4271], ["Si", 0.0, 0.8333, 0.4271], ["Si", 0.0, 0.3333, 0.4271], ["C", 1.0, 0.5, 0.4137], ["C", 0.1667, 0.8333, 0.4137], ["C", 0.0, 0.0, 0.4137], ["C", 0.1667, 0.3333, 0.4137], ["C", 0.3333, 0.6667, 0.4137], ["C", 0.3333, 0.1667, 0.4137], ["C", 0.5, 0.5, 0.4137], ["C", 0.6667, 0.8333, 0.4137], ["C", 0.5, 1.0, 0.4137], ["C", 0.6667, 0.3333, 0.4137], ["C", 0.8333, 0.6667, 0.4137], ["C", 0.8333, 0.1667, 0.4137], ["Si", 1.0, 0.5, 0.3729], ["Si", 0.1667, 0.8333, 0.3729], ["Si", 0.0, 0.0, 0.3729], ["Si", 0.1667, 0.3333, 0.3729], ["Si", 0.3333, 0.6667, 0.3729], ["Si", 0.3333, 0.1667, 0.3729], ["Si", 0.5, 0.5, 0.3729], ["Si", 0.6667, 0.8333, 0.3729], ["Si", 0.5, 1.0, 0.3729], ["Si", 0.6667, 0.3333, 0.3729], ["Si", 0.8333, 0.6667, 0.3729], ["Si", 0.8333, 0.1667, 0.3729], ["C", 0.1667, 0.6667, 0.3594], ["C", 0.3333, 0.0, 0.3594], ["C", 0.1667, 0.1667, 0.3594], ["C", 0.3333, 0.5, 0.3594], ["C", 0.5, 0.8333, 0.3594], ["C", 0.5, 0.3333, 0.3594], ["C", 0.6667, 0.6667, 0.3594], ["C", 0.8333, 0.0, 0.3594], ["C", 0.6667, 0.1667, 0.3594], ["C", 0.8333, 0.5, 0.3594], ["C", 0.0, 0.8333, 0.3594], ["C", 0.0, 0.3333, 0.3594], ["H", 0.1667, 0.6667, 0.3363], ["H", 0.3333, 0.0, 0.3363], ["H", 0.1667, 0.1667, 0.3363], ["H", 0.3333, 0.5, 0.3363], ["H", 0.5, 0.8333, 0.3363], ["H", 0.5, 0.3333, 0.3363], ["H", 0.6667, 0.6667, 0.3363], ["H", 0.8333, 0.0, 0.3363], ["H", 0.6667, 0.1667, 0.3363], ["H", 0.8333, 0.5, 0.3363], ["H", 0.0, 0.8333, 0.3363], ["H", 0.0, 0.3333, 0.3363], ["Si", 0.0007, 0.5028, 0.9993], ["Si", 0.1705, 0.8367, 0.9997], ["Si", 0.9823, 0.989, 0.9997], ["Si", 0.1761, 0.3238, 0.9951], ["Si", 0.3348, 0.6672, 0.0002], ["Si", 0.331, 0.1598, 0.0045], ["Si", 0.5066, 0.4995, 0.0001], ["Si", 0.6634, 0.8335, 0.0019], ["Si", 0.4945, 0.9903, 0.0012], ["Si", 0.6606, 0.3335, 0.0022], ["Si", 0.8425, 0.6697, 0.9993], ["Si", 0.8217, 0.1741, 0.9967], ["C", 0.1672, 0.6673, 0.0129], ["C", 0.3334, 0.9954, 0.0153], ["C", 0.1591, 0.1582, 0.0131], ["C", 0.3348, 0.4971, 0.0108], ["C", 0.4981, 0.8286, 0.0155], ["C", 0.4961, 0.3327, 0.0158], ["C", 0.6722, 0.6685, 0.0128], ["C", 0.8271, 0.0066, 0.0131], ["C", 0.659, 0.1646, 0.0137], ["C", 0.8333, 0.4994, 0.0138], ["C", 0.0029, 0.8349, 0.0138], ["C", 0.0039, 0.3327, 0.0088], ["Si", 0.1666, 0.667, 0.0538], ["Si", 0.3332, 0.9984, 0.0551], ["Si", 0.1639, 0.165, 0.0539], ["Si", 0.333, 0.4988, 0.0531], ["Si", 0.4997, 0.8326, 0.055], ["Si", 0.4997, 0.3337, 0.0552], ["Si", 0.6681, 0.6668, 0.0539], ["Si", 0.8326, 0.0026, 0.0538], ["Si", 0.6653, 0.1657, 0.0542], ["Si", 0.8336, 0.5006, 0.0542], ["Si", 0.001, 0.8338, 0.0542], ["Si", 0.0012, 0.3325, 0.0524], ["C", 0.1667, 0.5, 0.0676], ["C", 0.3333, 0.8333, 0.0676], ["C", 0.1667, 1.0, 0.0676], ["C", 0.3333, 0.3333, 0.0676], ["C", 0.5, 0.6667, 0.0676], ["C", 0.5, 0.1667, 0.0676], ["C", 0.6667, 0.5, 0.0676], ["C", 0.8333, 0.8333, 0.0676], ["C", 0.6667, 1.0, 0.0676], ["C", 0.8333, 0.3333, 0.0676], ["C", 0.0, 0.6667, 0.0676], ["C", 0.0, 0.1667, 0.0676], ["Si", 0.1667, 0.5, 0.1083], ["Si", 0.3333, 0.8333, 0.1083], ["Si", 0.1667, 1.0, 0.1083], ["Si", 0.3333, 0.3333, 0.1083], ["Si", 0.5, 0.6667, 0.1083], ["Si", 0.5, 0.1667, 0.1083], ["Si", 0.6667, 0.5, 0.1083], ["Si", 0.8333, 0.8333, 0.1083], ["Si", 0.6667, 1.0, 0.1083], ["Si", 0.8333, 0.3333, 0.1083], ["Si", 0.0, 0.6667, 0.1083], ["Si", 0.0, 0.1667, 0.1083], ["C", 0.1667, 0.6667, 0.1219], ["C", 0.3333, 0.0, 0.1219], ["C", 0.1667, 0.1667, 0.1219], ["C", 0.3333, 0.5, 0.1219], ["C", 0.5, 0.8333, 0.1219], ["C", 0.5, 0.3333, 0.1219], ["C", 0.6667, 0.6667, 0.1219], ["C", 0.8333, 0.0, 0.1219], ["C", 0.6667, 0.1667, 0.1219], ["C", 0.8333, 0.5, 0.1219], ["C", 0.0, 0.8333, 0.1219], ["C", 0.0, 0.3333, 0.1219], ["Si", 0.1667, 0.6667, 0.1625], ["Si", 0.3333, 0.0, 0.1625], ["Si", 0.1667, 0.1667, 0.1625], ["Si", 0.3333, 0.5, 0.1625], ["Si", 0.5, 0.8333, 0.1625], ["Si", 0.5, 0.3333, 0.1625], ["Si", 0.6667, 0.6667, 0.1625], ["Si", 0.8333, 0.0, 0.1625], ["Si", 0.6667, 0.1667, 0.1625], ["Si", 0.8333, 0.5, 0.1625], ["Si", 0.0, 0.8333, 0.1625], ["Si", 0.0, 0.3333, 0.1625], ["C", 1.0, 0.5, 0.176], ["C", 0.1667, 0.8333, 0.176], ["C", 0.0, 0.0, 0.176], ["C", 0.1667, 0.3333, 0.176], ["C", 0.3333, 0.6667, 0.176], ["C", 0.3333, 0.1667, 0.176], ["C", 0.5, 0.5, 0.176], ["C", 0.6667, 0.8333, 0.176], ["C", 0.5, 1.0, 0.176], ["C", 0.6667, 0.3333, 0.176], ["C", 0.8333, 0.6667, 0.176], ["C", 0.8333, 0.1667, 0.176], ["Si", 1.0, 0.5, 0.2167], ["Si", 0.1667, 0.8333, 0.2167], ["Si", 0.0, 0.0, 0.2167], ["Si", 0.1667, 0.3333, 0.2167], ["Si", 0.3333, 0.6667, 0.2167], ["Si", 0.3333, 0.1667, 0.2167], ["Si", 0.5, 0.5, 0.2167], ["Si", 0.6667, 0.8333, 0.2167], ["Si", 0.5, 1.0, 0.2167], ["Si", 0.6667, 0.3333, 0.2167], ["Si", 0.8333, 0.6667, 0.2167], ["Si", 0.8333, 0.1667, 0.2167], ["C", 0.1667, 0.6667, 0.2303], ["C", 0.3333, 0.0, 0.2303], ["C", 0.1667, 0.1667, 0.2303], ["C", 0.3333, 0.5, 0.2303], ["C", 0.5, 0.8333, 0.2303], ["C", 0.5, 0.3333, 0.2303], ["C", 0.6667, 0.6667, 0.2303], ["C", 0.8333, 0.0, 0.2303], ["C", 0.6667, 0.1667, 0.2303], ["C", 0.8333, 0.5, 0.2303], ["C", 0.0, 0.8333, 0.2303], ["C", 0.0, 0.3333, 0.2303], ["H", 0.1667, 0.6667, 0.2533], ["H", 0.3333, 0.0, 0.2533], ["H", 0.1667, 0.1667, 0.2533], ["H", 0.3333, 0.5, 0.2533], ["H", 0.5, 0.8333, 0.2533], ["H", 0.5, 0.3333, 0.2533], ["H", 0.6667, 0.6667, 0.2533], ["H", 0.8333, 0.0, 0.2533], ["H", 0.6667, 0.1667, 0.2533], ["H", 0.8333, 0.5, 0.2533], ["H", 0.0, 0.8333, 0.2533], ["H", 0.0, 0.3333, 0.2533], ["O", 0.3676, 0.212, 0.8503], ["O", 0.2159, 0.2633, 0.7488], ["N", 0.9257, 0.8382, 0.7616], ["O", 0.1902, 0.8502, 0.9643], ["O", 0.9912, 0.3417, 0.6671], ["B", 0.6063, 0.434, 0.9508], ["O", 0.2006, 0.3479, 0.6229], ["O", 0.6485, 0.4765, 0.9234], ["O", 0.4495, 0.5916, 0.8842], ["O", 0.1632, 0.0199, 0.6651], ["O", 0.556, 0.024, 0.623], ["B", 0.3942, 0.5098, 0.6867], ["B", 0.2686, 0.2573, 0.8492], ["N", 0.6469, 0.3379, 0.9654], ["O", 0.801, 0.8579, 0.6667], ["B", 0.2812, 0.0188, 0.782], ["O", 0.4325, 0.6759, 0.8431], ["B", 0.8644, 0.2146, 0.936], ["B", 0.7298, 0.8249, 0.8979], ["B", 0.7871, 0.2801, 0.7818], ["N", 0.5912, 0.1829, 0.9224], ["O", 0.6654, 0.2044, 0.7974], ["O", 0.3764, 0.9105, 0.8763], ["N", 0.7112, 0.6305, 0.7911], ["O", 0.6049, 0.1336, 0.7137], ["B", 0.008, 0.0331, 0.8547], ["B", 0.4349, 0.144, 0.9226], ["B", 0.89, 0.327, 0.8463], ["B", 0.7031, 0.5933, 0.8203], ["B", 0.193, 0.9162, 0.9379], ["O", 0.4653, 0.4878, 0.6237], ["O", 0.817, 0.1979, 0.9085], ["B", 0.6736, 0.1587, 0.6333], ["B", 0.2415, 0.5514, 0.7632], ["N", 0.4978, 0.0933, 0.8369], ["O", 0.1838, 0.8051, 0.6242], ["B", 0.2102, 0.1386, 0.7396], ["O", 0.6695, 0.454, 0.8273], ["O", 0.6547, 0.8395, 0.9666], ["B", 0.2808, 0.6786, 0.6889], ["B", 0.7508, 0.6408, 0.8721], ["B", 0.6663, 0.2326, 0.95], ["N", 0.3837, 0.5848, 0.7541], ["N", 0.8448, 0.2211, 0.7609], ["O", 0.5336, 0.4912, 0.9654], ["O", 0.0974, 0.1406, 0.915], ["N", 0.6615, 0.8408, 0.8718], ["O", 0.2203, 0.7072, 0.666], ["B", 0.0069, 0.2488, 0.6855], ["O", 0.0357, 0.0173, 0.6241], ["B", 0.7676, 0.7982, 0.6397], ["O", 0.8773, 0.959, 0.8409], ["B", 0.4932, 0.7368, 0.7555], ["B", 0.2095, 0.0243, 0.6921], ["B", 0.6114, 0.2824, 0.6585], ["N", 0.2827, 0.3995, 0.8487], ["N", 0.5657, 0.3176, 0.6846], ["B", 0.5203, 0.7195, 0.8678], ["O", 0.3194, 0.6768, 0.6231], ["O", 0.6758, 0.8283, 0.6242], ["B", 0.6404, 0.1986, 0.8261], ["O", 0.392, 0.2484, 0.9264], ["B", 0.5736, 0.2426, 0.7107], ["B", 0.1657, 0.0611, 0.6379], ["B", 0.7665, 0.5019, 0.9077], ["O", 0.9921, 0.5214, 0.9645], ["O", 0.2477, 0.7143, 0.7151], ["B", 0.9698, 0.3691, 0.7645], ["B", 0.3711, 0.904, 0.906], ["B", 0.1242, 0.313, 0.8448], ["N", 0.0595, 0.8946, 0.9272], ["B", 0.1083, 0.2306, 0.9372], ["O", 0.3303, 0.124, 0.8028], ["O", 0.2981, 0.1424, 0.6244], ["O", 0.7737, 0.7244, 0.8967], ["B", 0.3319, 0.4165, 0.637], ["B", 0.5245, 0.3899, 0.7075], ["B", 0.8097, 0.9833, 0.6774], ["B", 0.0644, 0.0046, 0.9065], ["N", 0.1148, 0.17, 0.8449], ["N", 0.0181, 0.3496, 0.8437], ["B", 0.9249, 0.5795, 0.949], ["N", 0.1132, 0.418, 0.7559], ["O", 0.0017, 0.4675, 0.6253], ["B", 0.4881, 0.5888, 0.7335], ["B", 0.8806, 0.9434, 0.7604], ["O", 0.9318, 0.0594, 0.7413], ["B", 0.3194, 0.2377, 0.9514], ["N", 0.7352, 0.6908, 0.8443], ["O", 0.0048, 0.265, 0.9423], ["O", 0.3725, 0.6253, 0.6884], ["N", 0.8885, 0.6851, 0.9618], ["B", 0.7255, 0.4247, 0.8513], ["B", 0.9422, 0.3345, 0.6394], ["B", 0.8439, 0.0907, 0.7596], ["B", 0.0705, 0.8755, 0.7511], ["O", 0.3015, 0.9027, 0.7852], ["B", 0.6504, 0.091, 0.6898], ["O", 0.8195, 0.7125, 0.6274], ["B", 0.4949, 0.0247, 0.8637], ["O", 0.8994, 0.4246, 0.7818], ["O", 0.0918, 0.3084, 0.7092], ["B", 0.2406, 0.7277, 0.6374], ["N", 0.4802, 0.4953, 0.7092], ["N", 0.7718, 0.1894, 0.9605], ["N", 0.7521, 0.3047, 0.8461], ["O", 0.4068, 0.8197, 0.9219], ["N", 0.6423, 0.2918, 0.6288], ["O", 0.0298, 0.9655, 0.8785], ["O", 0.6004, 0.7335, 0.7381], ["O", 0.3498, 0.6921, 0.9653], ["B", 0.952, 0.8307, 0.9499], ["B", 0.7574, 0.836, 0.8494], ["B", 0.1953, 0.8077, 0.7169], ["O", 0.8941, 0.536, 0.921], ["O", 0.2534, 0.9284, 0.7003], ["O", 0.9419, 0.1037, 0.68], ["O", 0.6529, 0.1676, 0.6653], ["N", 0.325, 0.9954, 0.9205], ["N", 0.8282, 0.2004, 0.6259], ["O", 0.6229, 0.0746, 0.878], ["B", 0.6725, 0.1474, 0.9026], ["O", 0.5393, 0.3143, 0.7313], ["B", 0.4134, 0.8238, 0.9517], ["O", 0.2126, 0.1255, 0.7102], ["B", 0.3751, 0.5422, 0.8578], ["N", 0.9166, 0.9326, 0.9646], ["B", 0.3917, 0.1363, 0.8293], ["B", 0.7785, 0.8965, 0.951], ["O", 0.7643, 0.9081, 0.922], ["O", 0.477, 0.9546, 0.9665], ["B", 0.3355, 0.8012, 0.777], ["O", 0.6902, 0.9896, 0.6883], ["N", 0.7567, 0.511, 0.8764], ["O", 0.3369, 0.1491, 0.9701], ["O", 0.33, 0.407, 0.6661], ["B", 0.8177, 0.718, 0.7758], ["O", 0.2308, 0.6582, 0.7781], ["N", 0.1931, 0.0198, 0.758], ["O", 0.7844, 0.9658, 0.7769], ["N", 0.2213, 0.2913, 0.9584], ["O", 0.4737, 0.8439, 0.7663], ["B", 0.1385, 0.3213, 0.7369], ["O", 0.0836, 0.7749, 0.7358]]}, "definitions": "The barrier for holes is the channel's valence edge less the insulator's, and that for electrons is the insulator's conduction edge less the channel's. By our own rule, the glass's valence edge passes over one filled level for every 20 anions, which in oxides usually puts it 0.2 to 0.7 eV under the highest, and with nitrogen can put it further. Its conduction edge passes over up to as many empty levels that are spread over fewer than ten atoms.", "run_times": ["r²SCAN and HSE06 on the channel's crystal (8 atoms): 8 s on 16 vCPUs (Intel Xeon).", "melt, quench and vibrations of the glass with PET-MAD, 6 runs (136 atoms): 3,403 to 3,578 s each on 4 vCPUs (AMD EPYC).", "r²SCAN relaxation of the glass in the DFT code, 6 runs (136 atoms): 225 to 454 s each on 16 vCPUs (AMD EPYC).", "levels of the glass in the DFT code, once with HSE06 and twice with dielectric-dependent PBE0, 6 runs (136 atoms): 219 to 426 s each on 16 vCPUs (AMD EPYC, Intel Xeon).", "melt and quench of the insulator on the channel with PET-MAD, 10 runs (312 atoms): 802 to 2,754 s each on 16 vCPUs (AMD EPYC, Intel Xeon).", "r²SCAN relaxation of the stack in the DFT code, 10 runs (408 atoms): 180 to 572 s each on 16 vCPUs (Intel Xeon)."]}